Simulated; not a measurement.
{"formula": "Cr2Ni9Sn", "space_group": "P4/mmm", "property": "electric field gradients and quadrupole couplings", "method": {"name": "r²SCAN", "program": "our DFT code", "known_error": "In our tests on 74 crystals, none a known magnet or with a U, 83 quadrupole couplings lay typically 10% from the measured ones, but small ones can be far off, and in four salts with nearly degenerate d orbitals Fe's Mössbauer splittings were mostly 1.6 to 3 times too large."}, "notes": ["The gradients are for atoms at rest. Vzz is the tensor's principal value of largest size. A coupling is the size of eQVzz/h, for the isotope's tabulated quadrupole moment Q (Stone, IAEA, INDC(NDS)-0833, 2021). A site's number counts its element's sites in the structure's order.", "Spin–orbit coupling is left out, which can move the gradients at and beside Sn. In our tests it moved some heavy elements' by next to nothing, and Bi's in Bi₂Se₃ by over half.", "The gradient at Ni1, Ni2, Ni3 and Ni4 is less sure than the known error says. In our repeats of gradients over 0.3 × 10²¹ V/m² that passed our other checks, our DFT code's and VASP's sizes differed by over a quarter at 17 of 48 sites of Ni and 12 of 44 of Ir, against 4% of all others.", "The gradients are those of the magnetic state, whose order, uneven filling of the orbitals or slight distortion can give a site a gradient or an asymmetry that the structure's symmetry forbids. Where it makes a site's atoms differ, the largest is given. An NQR line leaves out the hyperfine field of that order, which would split it.", "The remaining notes are on the crystal's structure and ground state.", "r²SCAN puts the magnetic metals Cr, Fe and Co too low in energy beside many of their compounds, so one that has been made can seem unstable, most of all where that element is among its competing phases.", "r²SCAN can give a metal moments that are too large, or that the real one lacks, and can choose the wrong order."], "caution": "Some of these results are doubtful; see the notes after them.", "values": {"sites": {"Cr": {"Vzz_1e21_V_per_m2": 0.01}, "Ni1": {"Vzz_1e21_V_per_m2": -3.85, "asymmetry": 0.0, "isotope": "61Ni", "quadrupole_coupling_size_MHz": 15.1, "highest_NQR_line_MHz": 7.55}, "Ni2": {"Vzz_1e21_V_per_m2": -2.44, "asymmetry": 0.13, "isotope": "61Ni", "quadrupole_coupling_size_MHz": 9.57, "highest_NQR_line_MHz": 4.8}, "Ni3": {"Vzz_1e21_V_per_m2": -2.78, "asymmetry": 0.0, "isotope": "61Ni", "quadrupole_coupling_size_MHz": 10.9, "highest_NQR_line_MHz": 5.44}, "Ni4": {"Vzz_1e21_V_per_m2": -3.03, "asymmetry": 0.19, "isotope": "61Ni", "quadrupole_coupling_size_MHz": 11.9, "highest_NQR_line_MHz": 5.98}, "Sn": {"Vzz_1e21_V_per_m2": 1.21, "asymmetry": 0.0}}}, "structure": {"cell": {"a": 3.589, "c": 10.715}, "sites": [["Cr", "2g", 0, 0, 0.3387], ["Ni", "1c", 0.5, 0.5, 0], ["Ni", "2e", 0, 0.5, 0.5], ["Ni", "2h", 0.5, 0.5, 0.3385], ["Ni", "4i", 0, 0.5, 0.1782], ["Sn", "1a", 0, 0, 0]], "relaxed_in": "r²SCAN", "starting_structure": "a calculated one from the Alexandria database"}, "ground_state": {"method": "r²SCAN", "program": "our DFT code", "energy_above_hull_meV_per_atom": 30, "magnetic_order": "ferromagnetic"}, "notes_on_the_results": {"notes": ["At Cr, a coarser mesh of k-points changes the gradient by 110%.", "By Löwdin's projections, Cr's d orbitals hold 5.09 electrons, and dxy + dx²−y² − (dxz + dyz)/2 − dz² is 0.00, with z along the axis of Vzz. These counts move charge from anions to cations, so they compare only between sites with like neighbours, and to about 0.03 electron. A positive imbalance makes Vzz more positive, but uneven p orbitals, which aren't counted, often outweigh it.", "At Ni1, Ni2, Ni3, Ni4 and Sn, a coarser mesh of k-points may change the gradient by up to a quarter, or by 0.04 × 10²¹ V/m² where it is small.", "At Cr the asymmetry comes out as 0.00, with Vzz along c, and 53Cr's coupling and highest NQR line as 0.045 and 0.023 MHz. Only Vzz is given as a value, and it shows only that the gradient is near zero, since in a metal so small a one may be mostly the k-mesh's noise."]}, "run_times": {"this_property": ["Our DFT code, r²SCAN single point with electric field gradients, 2 runs (12 atoms, spin-polarised): 46 s (600 k-points) and 76 s (1,296 k-points) on 16 vCPUs (AMD EPYC).", "Our DFT code, r²SCAN single point (12 atoms, 784 k-points, spin-polarised): 43 s on 16 vCPUs (AMD EPYC).", "Together these used 44 vCPU-minutes."]}}